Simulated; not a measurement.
{"formula": "GdPd3", "space_group": "Pm-3m", "property": "relaxed structure and ground state", "method": {"name": "LDA", "program": "dft", "in_general": "The crystal is relaxed with density functional theory in a plane-wave PAW code, using LDA, the local density approximation, with spin. DFT starts from a learned potential's guess (PET-MAD or PET-OMat) where that lies near the starting structure, and from the starting structure too where the guess goes far. A few collinear magnetic orders are tried wherever a moment survives, and the relaxation keeps the starting symmetry unless such an order lowers it. All this is at 0 K, for perfectly ordered crystals, without zero-point energy, spin–orbit coupling, a Hubbard U or long-range dispersion forces.", "caveats": ["Its PAW files were made for PBE, and in tests two programs' LDA formation energies typically differed by 0.01 eV per atom, and by 0.02 in oxides."]}, "caution": "Some of these results are doubtful; see the notes after them.", "structure": {"cell": {"a": 4.03}, "sites": [["Gd", "1a", 0, 0, 0], ["Pd", "3c", 0, 0.5, 0.5]], "relaxed_in": "LDA", "starting_structure": "a measured one from the Crystallography Open Database", "before_relaxation": {"space_group": "Pm-3m", "cell": {"a": 4.08}, "sites": [["Gd", "1a", 0, 0, 0], ["Pd", "3c", 0, 0.5, 0.5]]}}, "values": {"volume_Å3_per_atom": 16.37, "density_g_per_cm3": 12.09, "formation_energy_eV_per_atom": -0.871, "band_gap_eV": 0.0, "magnetic_order": "antiferromagnetic", "net_spin_moment_μB_per_formula_unit": 0.0, "largest_atomic_spin_moment_μB": 6.91}, "measured": ["Measured at an unlisted temperature: a = 4.080 Å (Pramana, Journal of Physics 22, 329, 1984; COD 1522422). The relaxed volume is 3.6% smaller."], "notes_on_the_results": {"notes": ["Relaxed GdPd₃: space group Pm-3m, 4 atoms in the primitive cell, 16.37 Å³ per atom, 12.09 g/cm³", "Neighbours: Gd has 12 Pd at 2.85 Å [cuboctahedron]. Pd has 4 Gd at 2.85 Å and 8 Pd at 2.85 Å [cuboctahedron].", "Formation energy: −0.871 eV per atom, from hcp Gd (space group P6_3/mmc, antiferromagnetic in LDA, unlike the real metal) and fcc Pd (space group Fm-3m).", "Magnetism: undecided, since the lowest states are too close to rank with confidence. One has a net moment of 7.1 μB per formula unit, and the results here are for another, which is antiferromagnetic, with no net moment. Spins are opposed in all of the Gd–Gd pairs at 4.03 Å and in none at 5.70 Å. The spins form alternating (111) layers, 2.3 Å apart. The moments within atomic spheres, whose radii are about 0.4 of each atom's shortest bond and so grow with it, are Gd ±6.91 μB.", "This is the lowest state found from four collinear starts. On the structure relaxed from parallel spins, rougher runs with fewer k-points give the states these energies in meV per Gd, by the share of Gd–Gd pairs that are opposed: this order (all at 4.03 Å), −5.2; parallel, 0; 2/3 at 4.03 Å, +1.1; 1/3 at 4.03 Å, +1.3. With the full k-points, and relaxed only where that promised a gain, this state lies 3.2 meV per Gd below parallel spins. Relaxing this order promised next to no gain, so its structure is the one to which the parallel start relaxed.", "Band gap (LDA): none, so it is a metal. The density of states at the Fermi level, averaged over about 0.1 eV, is 0.44 per eV per atom."]}, "run_times": {"this_calculation": ["LDA single point, 7 runs (spin-polarised): from 4 s (4 atoms, 128 k-points) to 30 s (8 atoms, 12×12×12 k-mesh) on 4 vCPUs (AMD EPYC), summing to 59 s.", "LDA relaxation, 2 runs (4 atoms, spin-polarised, 5 steps): 7 s (9×9×9 k-mesh) and 16 s (3,456 k-points) on 4 vCPUs (AMD EPYC).", "LDA single point with band energies (8 atoms, 12×12×12 k-mesh, bands at 72 k-points, spin-polarised): 36 s on 4 vCPUs (AMD EPYC).", "Together these used 7.9 vCPU-minutes."]}}